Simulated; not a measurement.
{"formula": "OsSeS", "space_group": "P2_1/c", "property": "electric field gradients and quadrupole couplings", "method": {"name": "r²SCAN", "program": "dft", "known_error": "These runs use's own PAW data, which differ from the ground state's."}, "notes": ["The gradients are for atoms at rest. Vzz is the tensor's principal value of largest size. A coupling is the size of eQVzz/h, for the isotope's tabulated quadrupole moment Q (Stone, IAEA, INDC(NDS)-0833, 2021).", "Spin–orbit coupling is left out, which can move the gradients at and beside Os. In our tests it moved some heavy elements' by next to nothing, and Bi's in Bi₂Se₃ by over half.", "We haven't compared a gradient at Os with measurement, so the known error doesn't cover it."], "caution": "Some of these results are doubtful; see the notes after them.", "structure": {"cell": {"a": 6.018, "b": 5.819, "c": 6.01, "beta": 103.84}, "sites": [["Os", "4e", 0.2391, 0.0096, 0.2462], ["Se", "4e", 0.3523, 0.626, 0.147], ["S", "4e", 0.1402, 0.1252, 0.858]], "relaxed_in": "r²SCAN", "starting_structure": "a calculated one from the Alexandria database"}, "values": {"sites": {"Os": {"Vzz_1e21_V_per_m2": 12.4, "asymmetry": 0.93, "Vzz_axis": "at 55° to its shortest bond (to S)", "isotope": "189Os", "quadrupole_coupling_size_MHz": 258, "highest_NQR_line_MHz": 146}, "Se": {"Vzz_1e21_V_per_m2": 25.2, "asymmetry": 0.25}, "S": {"Vzz_1e21_V_per_m2": 10.4, "asymmetry": 0.24, "isotope": "33S", "quadrupole_coupling_size_MHz": 17.5, "highest_NQR_line_MHz": 8.85}}}, "ground_state": {"method": "r²SCAN", "program": "dft", "energy_above_hull_meV_per_atom": 31, "magnetic_order": "none"}, "notes_on_the_results": {"notes": ["By Löwdin's projections in the DFT code, Os's d orbitals hold 7.12 electrons, and dxy + dx²−y² − (dxz + dyz)/2 − dz² is +0.07, with z along the axis of Vzz. These counts move charge from anions to cations, so they compare only between sites with like neighbours, and to about 0.03 electron. A positive imbalance makes Vzz more positive, but uneven p orbitals, which aren't counted, often outweigh it.", "Where the asymmetry is near 1, Vzz's sign and axis say little.", "The remaining notes are on the crystal's structure and ground state.", "In r²SCAN, a gap as narrow as this crystal's is often half the real one, or less."]}, "run_times": {"this_property": ["r²SCAN single point with electric field gradients (12 atoms, 180 k-points): 35 s on 4 vCPUs (Intel Xeon).", "r²SCAN single point (12 atoms, 180 k-points): 20 s on 4 vCPUs (Intel Xeon).", "Together these used 3.7 vCPU-minutes."]}}